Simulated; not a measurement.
{"formula": "HfPt5Au2", "space_group": "I4/mmm", "property": "relaxed structure and formation energy", "method": {"name": "r²SCAN", "program": "our DFT code", "known_error": "On alloys and other crystals with few anions or none in our tests, it missed measured formation enthalpies by 0.05 eV per atom and volumes by 1.5% on average. Its competing phases and elements may have used any of our builds. Put on one zero, their energies agreed within 0.13 meV per atom in nine of ten, but about one magnetic run in fifty ended in another state."}, "notes": ["A learned potential took the relaxation's first steps, and DFT finished it. No distortion of lower symmetry was looked for, except any that an order of spins or orbitals brings, so the crystal may be unstable against one.", "The values with spin–orbit coupling rest on a further run, with no atom moved. All the others leave it out. In our tests on six compounds, our DFT code and VASP differed by 0.01 eV per atom on average in the coupling's effect on the formation energy.", "The hull is built from a list of measured and predicted phases of these elements, in the same method. Most of those were relaxed by a learned potential and then loosely by DFT, which in a few left the potential's cell as it was.", "In our tests the cohesive energies of 22 transition metals missed by 0.4 eV per atom on average, and a compound carries its elements' errors in proportion.", "The states at the Fermi level are averaged over about 0.1 eV.", "A label such as Pt1 counts that element's sites, in the structure's order.", "The formation energy is relative to hcp Hf, fcc Pt and fcc Au.", "Our list of phases has no other structure of this formula, so none was compared."], "structure": {"cell": {"a": 4.056, "c": 15.85}, "sites": [["Hf", "2a", 0, 0, 0], ["Pt", "2b", 0, 0, 0.5], ["Pt", "8g", 0, 0.5, 0.1209], ["Au", "4e", 0, 0, 0.2534]], "relaxed_in": "r²SCAN", "before_relaxation": {"source": "a calculated one from the Alexandria database", "space_group": "I4/mmm", "cell": {"a": 4.088, "c": 15.971}, "sites": [["Hf", "2a", 0, 0, 0], ["Pt", "2b", 0, 0, 0.5], ["Pt", "8g", 0, 0.5, 0.1205], ["Au", "4e", 0, 0, 0.2532]]}}, "values": {"formation_energy_eV_per_atom": -0.56, "energy_above_hull_meV_per_atom": 37, "cohesive_energy_eV_per_atom": 5.76, "band_gap_eV": 0.0, "states_at_fermi_level_per_eV_per_atom": 0.58, "unenhanced_sommerfeld_coefficient_mJ_per_K2_per_mol_of_atoms": 1.36, "density_g_per_cm3": 19.71, "volume_Å3_per_atom": 16.3, "magnetic_order": "none", "formation_energy_with_spin_orbit_eV_per_atom": -0.542, "band_gap_with_spin_orbit_eV": 0.0, "states_at_fermi_level_with_spin_orbit_per_eV_per_atom": 0.57, "dimensions_of_bonding": 3, "is_polar": false, "nearest_neighbours_Å": {"Hf–Pt": 2.79, "Pt–Pt": 2.79, "Pt–Au": 2.84}, "neighbours": {"Hf": "12 Pt (8 at 2.79 and 4 at 2.87 Å) [cuboctahedron]", "Pt1": "8 Pt at 2.79 Å and 4 Hf at 2.87 Å [cuboctahedron]", "Pt2": "2 Hf at 2.79 Å, 6 Pt (2 at 2.79 and 4 at 2.87 Å) and 4 Au (2 at 2.84 and 2 at 2.92 Å) [cuboctahedron]", "Au": "8 Pt (4 at 2.84 and 4 at 2.92 Å) and 4 Au at 2.87 Å [cuboctahedron]"}, "lowest_mixture_of_other_formulas": [{"formula": "HfPt8", "space_group": "I4/mmm", "share_of_atoms": 0.45, "formation_energy_eV_per_atom": -0.561, "structure_is_by_analogy": true}, {"formula": "HfPt3", "space_group": "P6_3/mmc", "share_of_atoms": 0.3, "formation_energy_eV_per_atom": -1.15, "structure_is_from": "the Materials Project"}, {"formula": "Au", "share_of_atoms": 0.25}], "energy_above_that_mixture_meV_per_atom": 37}, "notes_on_the_results": {"notes": ["No lower state came from starting with parallel spins."]}, "run_times": {"relaxation_and_ground_state": ["The learned potential PET-MAD, first guess at the structure, which DFT may not use (8 atoms): 9 s on 4 vCPUs (AMD EPYC).", "Our DFT code, r²SCAN single point, 5 runs (8 atoms): from 6 s (243 k-points, light settings) to 15 s (800 k-points) on 4 vCPUs (AMD EPYC), summing to 51 s.", "Our DFT code, r²SCAN relaxation (8 atoms, 400 k-points, 5 steps): 12 s on 4 vCPUs (AMD EPYC).", "Our DFT code, r²SCAN single point with band energies (8 atoms, 400 k-points, bands at 172 k-points): 24 s on 4 vCPUs (AMD EPYC).", "Our DFT code, r²SCAN single point with density of states (8 atoms, 147 k-points, 1,176-point k-mesh for the density of states): 19 s on 4 vCPUs (AMD EPYC).", "Our DFT code, r²SCAN+SOC single point with density of states (8 atoms, 147 k-points, 1,176-point k-mesh for the density of states): 17 s on 16 vCPUs (AMD EPYC).", "Together these used 12 vCPU-minutes."]}}